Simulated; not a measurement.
{"formula": "K3LiPa2Se6", "space_group": "C2/m", "property": "orbital make-up of the electronic states", "method": {"name": "r²SCAN+rVV10, with Löwdin's projections of the states", "program": "our DFT code", "known_error": "In our tests on 61 crystals, our DFT code and VASP agreed within 0.05 eV on a centre and 1 point on a share nine times in ten, but another choice of orbitals often changes a share by 10 to 60% of itself, and typically moves a centre by 0.1 eV, or by 0.3 for an early metal's d and 0.7 for a metal's p."}, "notes": ["Our DFT code projects the states on free atoms' orbitals, made orthogonal by Löwdin's method, and our own script averages over energy, so counts and shares are approximate.", "A shell's centre is the mean energy of the middle 80% of its filled states, over all its element's atoms, and its marks are the means around their 10% and 90% points. Its count includes its share of the bonds, so a formally empty shell has one too.", "Energies are from the valence-band top, and states are counted down to −12 eV, or −17 for K 3p, Pa 6d and Se 4p. A shell may have gaps between its marks, so its centre is a mean and needn't be a level. Weight in a distant band can pull a mark far out, and the centre too.", "In reality the 5f states of Pa are much changed by spin–orbit coupling and by correlation, which are left out, so their figures are only a rough guide.", "The shares of the highest filled and the lowest empty state are means over any states that are degenerate with them. Those within 0.3 eV can differ, since a flatter band nearby can outweigh that state.", "The rest of the states lies in shells that aren't named, such as most elements' outer s, or in no orbital, as between the atoms. Most metals' empty p shells aren't projected on, so their neighbours' counts and shares take in part of that weight.", "The d shell of Pa is wide enough to take in part of the neighbours' states, so its weight in the filled states can be too high.", "These states are calculated without spin–orbit coupling, which would split Se 4p.", "The remaining notes are on the crystal's structure and ground state.", "Few compounds of Pa have been made, so a missing competing phase is likelier than usual.", "A partly filled 5f shell has several states in r²SCAN, and a calculation can end in one that is up to 0.1 eV per atom above the lowest, with another gap and another ranking of the magnetic orders.", "r²SCAN puts the filled 5f levels of protactinium too high and the empty ones too low, so the real gap may be much wider than r²SCAN's.", "With spin–orbit coupling a gap in r²SCAN+rVV10 is usually too narrow, so it needn't be nearer the real one than the gap without.", "r²SCAN+rVV10 can choose the wrong magnetic order, or give one to a crystal that really has none."], "caution": "The crystal's structure or ground state is in some doubt; see the notes after the results.", "structure": {"cell": {"a": 7.335, "b": 12.708, "c": 7.897, "beta": 107.92}, "sites": [["K", "2a", 0, 0, 0], ["K", "4g", 0, 0.3389, 0], ["Li", "2d", 0, 0.5, 0.5], ["Pa", "4h", 0, 0.1672, 0.5], ["Se", "4i", 0.2268, 0, 0.7062], ["Se", "8j", 0.2414, 0.3283, 0.7092]], "relaxed_in": "r²SCAN+rVV10", "starting_structure": "a calculated one from the Alexandria database"}, "values": {"filled_shells": {"K 3p": {"electrons_per_atom": 6.0, "centre_eV": -14.59, "lower_mark_eV": -14.7, "upper_mark_eV": -14.4}, "Pa 6d": {"electrons_per_atom": 2.4, "centre_eV": null, "lower_mark_eV": null, "upper_mark_eV": -2.7}, "Pa 5f": {"electrons_per_atom": 1.8, "centre_eV": -0.99, "lower_mark_eV": -2.8, "upper_mark_eV": 0.0}, "Se 4p": {"electrons_per_atom": 4.7, "centre_eV": -2.91, "lower_mark_eV": -4.0, "upper_mark_eV": -2.0}}, "shares_within_0.3_eV_of_the_valence_band_top_percent": {"Pa 5f": 99, "Se 4p": 1}, "shares_within_0.3_eV_of_the_conduction_band_bottom_percent": {"Pa 5f": 79, "Pa 6d": 12, "Se 4p": 5, "the rest": 5}, "shares_of_the_highest_filled_state_percent": {"Pa 5f": 99, "Se 4p": 1}, "shares_of_the_lowest_empty_state_percent": {"Pa 5f": 49, "Pa 6d": 37, "Se 4p": 5, "the rest": 9}}, "ground_state": {"method": "r²SCAN+rVV10", "program": "our DFT code", "energy_above_hull_meV_per_atom": 1, "magnetic_order": "antiferromagnetic"}, "notes_on_the_results": {"notes": ["Part of Pa 6d lies far down, among the s bands, which pull its lower mark down to −13.0 eV, and can pull its centre too, which comes out at −4.68 eV, so neither is given as a value.", "The highest energy at which K 3p holds most of the states is −14.47 eV, and the next band begins 0.85 eV above that.", "The remaining notes are on the crystal's structure and ground state.", "The ground state's moments on protactinium are the spins alone, without the orbital moments that spin–orbit coupling brings. The real moments on protactinium, and their order, may be quite different, or they may vanish."]}, "run_times": {"this_property": ["Our DFT code, r²SCAN+rVV10 single point with density of states (12 atoms, 100 k-points, 648-point k-mesh for the density of states, spin-polarised): 5.2 min on 16 vCPUs (Intel Xeon)."]}}